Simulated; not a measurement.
{"formula": "MgCo3In2", "space_group": "P4/mmm", "property": "magnetic moments under pressure", "method": {"name": "r²SCAN, from cells of slightly less and more volume with the shape and atoms relaxed, at 0 K", "program": "dft", "known_error": "In our tests of r²SCAN on three strongly magnetic metals, the net moment's fall with pressure was within 12% of the measured one in two of them, but three times too small in YFe₂, and in 29 crystals whose d ln m/d ln V was 1 or more, another meta-GGA found no magnetic order in half, and typically differed by a factor of two in the rest."}, "notes": ["The remaining notes are on the crystal's structure and ground state.", "r²SCAN puts the magnetic metals Cr, Fe and Co too low in energy beside many of their compounds, so one that has been made can seem unstable, most of all where that element is among its competing phases.", "r²SCAN can give a metal moments that are too large, or that the real one lacks, and can choose the wrong order."], "caution": "Some of these results are doubtful; see the notes after them.", "structure": {"cell": {"a": 3.154, "c": 9.191}, "sites": [["Mg", "1a", 0, 0, 0], ["Co", "1d", 0.5, 0.5, 0.5], ["Co", "2h", 0.5, 0.5, 0.1669], ["In", "2g", 0, 0, 0.3289]], "relaxed_in": "r²SCAN", "starting_structure": "a guess, made by putting other elements into a known structure and scaling its cell"}, "values": {"log_moment_slope_with_log_volume": 1.68, "hydrostatic_bulk_modulus_GPa": 81.9}, "ground_state": {"method": "r²SCAN", "program": "dft", "energy_above_hull_meV_per_atom": 227, "magnetic_order": "antiferromagnetic"}, "notes_on_the_results": {"notes": ["With 2% less and more volume (steps of 0.02 in ln V), and the shape and atoms relaxed, in the same magnetic order, the pressure changes by +1.68 and −1.60 GPa, which is a bulk modulus of 81.9 GPa. Each 1% of volume changes a by 0.33% and c by 0.34%.", "The integral of the spin density's size, which is 0.82 μB per atom, changes by −3.65% when squeezed and by +3.06% when stretched, so d ln m/d ln V is 1.68.", "Its elastic constants didn't settle whether the structure is mechanically stable, and these results are for it with its symmetry kept.", "The remaining notes are on the crystal's structure and ground state.", "In its magnetic order, a distortion strains the crystal by up to 1.7%, which is averaged out in the structure that is given."]}, "run_times": {"this_property": ["r²SCAN relaxation in a fixed cell, 6 runs (12 atoms, 480 k-points, spin-polarised): from 16 s to 37 s (both of those: 3 steps) on 16 vCPUs, summing to 3.0 min."]}}